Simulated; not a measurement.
{"formula": "ZnZrN2", "space_group": "P3m1", "property": "point defect", "of": {"defect": "N on Zn's site"}, "method": {"name": "HSE06 supercell at one k-point, with the atoms held where r²SCAN left them after a search in PBEsol, and corrected for its size", "program": "VASP 6.6.1, with our DFT code for the band gap and the permittivities, and pydefect 0.10.1 for the correction", "known_error": "This sort of defect wasn't checked systematically, but donors' levels deeper than 0.1 eV were 0.3 eV from measured ones on average, and anion vacancies' 0.5 eV."}, "notes": ["Charges from +3 to −3 were calculated, in a supercell of 72 atoms whose images lie 9.8 Å apart. There, at one mean-value k-point, away from Γ, VASP relaxed 30 defect structures with PBEsol, and then, with r²SCAN, the best at each charge that the defect held. A relaxation stops, often at its first step in the second functional, once it is predicted to gain under 4 meV more in the first or 8 meV in the second, and that gain is counted. One that runs out of steps may have up to 50 meV left. The size correction (after Kumagai and Oba) uses a static permittivity of 14 to 48 by axis.", "VASP then ran HSE06 on six of the defect's structures and on the perfect cell, with the atoms held. Those are the states that were stable in r²SCAN or might become so, and the hybrid hasn't tested any other charge. The valence-band top is the perfect cell's highest level, moved by r²SCAN's step from its k-point to the true top, and the gap of 3.2 eV is HSE06's by our DFT code.", "Only the nearest neighbours are listed, so longer bonds may be left out.", "The remaining notes are on the crystal's structure and ground state.", "The gap in r²SCAN is typically 20 to 30% too narrow, by our tests."], "caution": "Some of these results are doubtful; see the notes after them.", "structure": {"cell": {"a": 3.279, "c": 5.274}, "sites": [["Zn", "1a", 0, 0, 0], ["Zr", "1b", "1/3", "2/3", 0.4479], ["N", "1a", 0, 0, 0.6332], ["N", "1c", "2/3", "1/3", 0.1898]], "relaxed_in": "r²SCAN", "starting_structure": "a calculated one from the Materials Project"}, "values": {"host_band_gap_eV": 3.21, "stable_charges": null, "transition_levels": [{"charges": "+3/+1", "above_valence_band_eV": null, "below_conduction_band_eV": null}, {"charges": "+1/-1", "above_valence_band_eV": null, "below_conduction_band_eV": null}, {"charges": "-1/-2", "above_valence_band_eV": null, "below_conduction_band_eV": null}, {"charges": "-2/-3", "above_valence_band_eV": 2.06, "below_conduction_band_eV": 1.14}]}, "ground_state": {"method": "r²SCAN", "program": "our DFT code", "energy_above_hull_meV_per_atom": 0, "magnetic_order": "none"}, "notes_on_the_results": {"notes": ["The study in r²SCAN has these doubts. There is only a bound on the energy at a charge of 0, so the levels on either side aren't settled, and nor is the energy in mid-gap. A separate search, for the crystal's doping limits, found this defect lower, with a formation energy at the valence-band top of 3.02 eV at a charge of +1. So which charges are stable isn't settled, nor is any level or energy that this undercuts. The hybrid ran only on its structures, so a level beside a charge of +3, +1 and −1 isn't settled here either.", "As the Fermi level rises through the gap, the defect's charge seems to go from +3 to +1, then −1, then −2, then −3. (+3/+1) isn't settled, and came out 1.44 eV above the valence-band top and 1.77 eV below the conduction-band bottom. It takes more than one electron at once (negative U), and there the charge +2 lies 0.34 eV higher. (+1/−1) isn't settled: at a charge of 0, the search for a trapped hole found only one that has at most a quarter of its orbital on any one atom, and whose depth this method can't give. Such a carrier can still be a small polaron that one atom shares with its neighbours. By r²SCAN or r²SCAN+rVV10, with the self-interaction taken out, most that we examined had over two thirds of their orbital on seven atoms. Whatever that state's energy, the charges +1 and −1 cross 1.45 eV above the valence-band top and 1.76 eV below the conduction-band bottom, so the acceptor level is at least that deep. The charge of +1 may not be stable at all, since the state at a charge of 0 may lie lower. (−1/−2) isn't settled, and came out 1.94 eV above the valence-band top and 1.26 eV below the conduction-band bottom. (−2/−3) lies 2.06 eV above the valence-band top and 1.14 eV below the conduction-band bottom.", "Counting from the valence-band top, the study from r²SCAN's energies, in the same gap, has (+3/−1) unsettled at 1.38 eV; (−1/−2) at 1.91 eV; (−2/−3) at 1.99 eV. Not all of that study's levels are settled.", "At a charge of +3, it has 2 N at 1.18 Å, where Zn had 4 N at 1.93 to 2.14 Å (of which 2 N are now 2.95 Å away), and lies 0.9 Å off the site. At a charge of +1, it has 2 N at 1.29 to 1.33 Å, where Zn had 4 N at 1.93 to 2.14 Å (of which 2 N are now 2.90 to 3.39 Å away), and lies 1.2 Å off the site. At a charge of −1, it has 1 N at 1.22 Å, where Zn had 4 N at 1.93 to 2.14 Å (of which 3 N are now 2.69 to 3.37 Å away), and lies 1.2 Å off the site. At a charge of −2, with one unpaired electron and 60% of the atoms' spin on one N, it has 1 N at 1.33 Å, where Zn had 4 N at 1.93 to 2.14 Å (of which 3 N are now 2.75 to 3.56 Å away), and lies 1.3 Å off the site. At a charge of −3, it has 1 N at 1.40 Å, where Zn had 4 N at 1.93 to 2.14 Å (of which 3 N are now 2.70 to 2.85 Å away), and lies 1.1 Å off the site.", "At a charge of +3, HSE06 leaves a force of 1.4 eV/Å, net of any in the perfect cell, on an atom, so that state might gain up to some tenths of an eV by relaxing.", "HSE06 often makes so wide a gap too narrow, by a few tenths of an eV or, in the widest, by over 2 eV, so levels may lie further from one edge or both than is given, and one just inside the true gap may be missed."]}, "run_times": {"this_property": ["Our DFT code, r²SCAN single point (4 atoms, 240 k-points): 5 s on 4 vCPUs (AMD EPYC).", "Our DFT code, HSE06 single point with band energies, 2 runs (4 atoms, 240 k-points): 15 s (bands at 1 k-point) and 16 s (bands at 2 k-points) on 16 vCPUs (AMD EPYC).", "Our DFT code, r²SCAN single point with band energies (4 atoms, 450 k-points, bands at 4 k-points): 5 s on 4 vCPUs (AMD EPYC).", "Our DFT code, r²SCAN DFPT Γ-point phonons, permittivity and Born charges with their ground state (4 atoms, 240 k-points, further k-points of its own for the field's response): 20 s on 4 vCPUs (AMD EPYC).", "pydefect, finite-size charge corrections, 48 runs: 2 to 4 s each on 4 vCPUs, summing to 2.1 min.", "Its runs, timed or not, include those on the perfect crystal, and the semilocal search for the defect's structures."]}}